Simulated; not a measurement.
{"reaction": "Zn(OEt)2 + NH3 → Zn(NH2)(OEt) + EtOH", "what": "Exchange of OEt in diethoxozinc with NH3, in the gas", "ligands": {"OEt": "ethoxo", "NH2": "amido"}, "about": "Each species is calculated as one uncharged molecule in vacuum, in its lowest form found, whatever its form in a real solid, liquid or vapour. Molecules are chosen to fill series, and some have never been made.", "series": ["Exchange of OEt in M(OEt)2 with NH3, in the gas", "Exchange of X in ZnX2 with NH3, in the gas", "Exchange of OEt in Zn(OEt)2 with a co-reactant, in the gas"], "method": {"program": "The DFT code, in Gaussian basis sets, with all electrons and scalar relativity (X2C).", "structures": "Shapes, conformers and spins were searched with the learned potential OrbMol-v2. The lowest few of each spin were then relaxed in PBE0-D3(BJ), which also gave the harmonic vibrations. That used x2c-TZVPPall on C and H, and the energies' basis on other atoms.", "energies": "Single points on those structures, each with a search for lower electronic states, in x2c-TZVPPall (quadruple zeta from K on) with added diffuse functions, and with no counterpoise correction. Open shells are unrestricted, and so is a singlet where that lowers it. Each species has the spin that is lowest in ωB97M-V, which is the main method. ωB97M(2) is a double hybrid.", "CCSD(T)": "On restricted Hartree–Fock orbitals, in x2c-TZVPPall, plus MP2's change on going to x2c-QZVPPall with added diffuse functions. Hf to Hg instead have cc-pwCVTZ-PP and cc-pwCVQZ-PP, with core potentials. The valence is correlated, with any shells just under it, and the rest is frozen. It isn't extrapolated to a complete basis.", "thermal_terms": "An ideal gas at 1 bar, of rigid rotors with PBE0-D3(BJ)'s unscaled harmonic vibrations. The entropy of modes under about 100 cm⁻¹ is damped by Grimme's formula. Only one conformer counts, so entropies and free energies of floppy molecules are rough. All the methods share these terms, and the spin–orbit shift.", "charges_and_bond_orders": "Intrinsic charges and spin populations come from the DFT code's own form of intrinsic atomic orbitals, and bond orders are Wiberg–Mayer indices in similar orbitals.", "spin_orbit_coupling": "Only degenerate radicals' first-order lowering is counted, from their PBE0 orbitals, or for a free atom from the DFT code's built-in PBE atom."}, "check_against_measurements": "This reaction counts as unchecked, as the check had too few cases like it. On 30 measured exchange enthalpies (nearly all the mean, per ligand, of replacing all of a centre's halides, methyls or hydrides with HF or water), ωB97M-V is off by a mean of 5 kJ/mol (11%), and passes the marks that were set beforehand.", "check_of_the_search": "Of 139 random reactions that were searched again, with 2.5 times the effort and other random starts, 0 of 263 species and 2 of 32 saddles came out over 4 kJ/mol lower. The largest fall in a barrier was 41 kJ/mol (13%). The reaction enthalpies moved by a mean of 0.1 kJ/mol (0.04%). That leaves out 1 whose repeat hadn't ended.", "products_less_reactants": {"enthalpy_at_298_K_kJ_per_mol": {"ωB97M-V": 14.5, "PBE0-D3(BJ)": 14.6, "r²SCAN-D4": 19.0, "ωB97M(2)": 16.4, "CCSD(T)": 17.9}, "agreement": "The 5 values agree on its sign. They span 5 kJ/mol, or 31% of ωB97M-V's.", "its_parts_kJ_per_mol": {"ωB97M-V electronic energy": 14.7, "spin–orbit shift": 0.0, "PBE0-D3(BJ) zero-point energy": 2.2, "heating to 298 K": -2.4}, "PBE0-D3(BJ)_entropy_at_298_K_J_per_mol_K": 29, "ωB97M-V_Gibbs_energy_at_1_bar_kJ_per_mol": {"298 K": 6, "500 K": -2, "700 K": -11}, "D3(BJ)_dispersion's_part_of_PBE0's_value_kJ_per_mol": 3.9}, "barrier": {"path": "One step, in the reactant's spin, in which one molecule of the co-reactant binds to the centre, and passes a hydrogen to the leaving ligand's donor atom. No other mechanism was searched, and one may be faster. Any complex of the two reactants isn't calculated here. Where a Lewis acid meets a base such as NH3 or H2O, the barrier from their complex can be higher by 100 kJ/mol or more.", "search": "It's the lowest found in 40 tries with the learned potential OrbMol-v2, refined in PBE0-D3(BJ). Only the potential's own saddle, which lies close by, was followed downhill to both sides.", "check_against_measurements": "This kind of step is unchecked, as the check had no such case. A check on 9 measured activation energies (of β-hydride elimination from alkyls of B, Al and Ga, and of the decay of SiH4, Si2H6 and GeH4) missed its marks, as only 5 gave a saddle in PBE0. With ωB97M-V added for such saddles, 9 of the same cases give one, and ωB97M-V is off by a mean of 10 kJ/mol (6.3%), and most on Si2H6, whose saddle lies under its products. Its changes between like molecules are 83% off, and too few are clear for a verdict.", "notes": ["The saddle lies below the separate reactants, which first bind to each other.", "In enthalpy the saddle lies below the separate products, so parting those takes more than this barrier."], "from_the_separate_reactants_to_the_saddle_without_tunnelling": {"enthalpy_at_298_K_kJ_per_mol": {"ωB97M-V": -5.6, "PBE0-D3(BJ)": -13.2, "r²SCAN-D4": -12.3, "ωB97M(2)": -3.3, "CCSD(T)": -11.4}, "agreement": "The 5 values leave its sign open, as at least one is within 4 kJ/mol of zero. They span 10 kJ/mol, or 177% of ωB97M-V's.", "its_parts_kJ_per_mol": {"ωB97M-V electronic energy": 1.3, "spin–orbit shift": 0.0, "PBE0-D3(BJ) zero-point energy": -2.1, "heating to 298 K": -4.8}, "PBE0-D3(BJ)_entropy_at_298_K_J_per_mol_K": -151, "ωB97M-V_Gibbs_energy_at_1_bar_kJ_per_mol": {"298 K": 40, "500 K": 71, "700 K": 101}, "D3(BJ)_dispersion's_part_of_PBE0's_value_kJ_per_mol": -9.4}, "saddle_in_PBE0-D3(BJ)": {"imaginary_wavenumber_cm⁻¹": 1093, "breaking": [{"bond": "N–H", "length_Å": 1.313, "order": 0.45}, {"bond": "Zn–O", "length_Å": 2.037, "order": 0.18}], "forming": [{"bond": "O–H", "length_Å": 1.198, "order": 0.42}, {"bond": "Zn–N", "length_Å": 1.951, "order": 0.36}], "moving_hydrogen's_intrinsic_charge_e": 0.33, "centre's_intrinsic_charge_e": 1.44, "atoms_Å": "Zn 0.000 0.000 0.000; C 1.295 -1.639 -2.330; C 2.146 -1.487 -1.085; O 1.450 -1.035 0.039; H 0.466 -2.329 -2.148; H 0.880 -0.675 -2.638; H 1.884 -2.030 -3.164; H 2.984 -0.809 -1.308; H 2.592 -2.459 -0.835; C -2.828 -1.070 -1.899; C -2.074 0.145 -2.401; O -1.269 0.733 -1.415; H -3.492 -0.804 -1.072; H -3.439 -1.507 -2.692; H -2.133 -1.838 -1.548; H -2.782 0.893 -2.779; H -1.438 -0.141 -3.246; N -1.365 1.037 0.931; H -1.691 1.055 -0.341; H -1.979 0.541 1.561; H -1.112 1.910 1.373"}}, "rates": {"method": "Transition-state theory for this one path, with no tunnelling or recrossing, for a free precursor molecule in 100 Pa of the co-reactant. It's capped where the step or its reverse would outrun the collisions of hard spheres 5 Å across. Where the two bind by over about 90 kJ/mol, most of the precursor can be held as their complex, and reacts more slowly than this. It's the forward rate alone, in the high-pressure limit, so a small molecule at a reactor's pressure can be far slower, and a surface far faster. The rates aren't checked against measurements, and an error of 10 kJ/mol changes one 8-fold at 300 °C. The methods share their entropies, whose error can be tenfold too, and isn't in the spread.", "200 °C": {"log10_of_the_rate_per_s": {"ωB97M-V": 2.6, "PBE0-D3(BJ)": 3.5, "r²SCAN-D4": 3.4, "ωB97M(2)": 2.4, "CCSD(T)": 3.3}, "spread_across_methods_in_powers_of_ten": 1.1, "in_ωB97M-V": {"set_by": "the saddle", "ΔH_kJ_per_mol": -5, "log10_of_the_prefactor_of_exp(−ΔH/RT)_per_s": 2.1}}, "300 °C": {"log10_of_the_rate_per_s": {"ωB97M-V": 2.6, "PBE0-D3(BJ)": 3.3, "r²SCAN-D4": 3.2, "ωB97M(2)": 2.4, "CCSD(T)": 3.1}, "spread_across_methods_in_powers_of_ten": 0.9, "in_ωB97M-V": {"set_by": "the saddle", "ΔH_kJ_per_mol": -4, "log10_of_the_prefactor_of_exp(−ΔH/RT)_per_s": 2.2}}, "400 °C": {"log10_of_the_rate_per_s": {"ωB97M-V": 2.6, "PBE0-D3(BJ)": 3.2, "r²SCAN-D4": 3.1, "ωB97M(2)": 2.4, "CCSD(T)": 3.1}, "spread_across_methods_in_powers_of_ten": 0.8, "in_ωB97M-V": {"set_by": "the saddle", "ΔH_kJ_per_mol": -3, "log10_of_the_prefactor_of_exp(−ΔH/RT)_per_s": 2.4}}}, "species": [{"species": "Zn(OEt)2", "name": "diethoxozinc", "formula": "C4H10O2Zn", "spin": "singlet", "starts_relaxed": {"by the learned potential": 36, "by DFT, until clearly higher": 3}, "in_PBE0-D3(BJ)": {"bonds_to_the_centre": [{"ligand": "OEt", "count": 2, "distances_Å": {"Zn–O": 1.757}, "bond_order": 0.48, "relaxed_force_constant_N_per_m": 357, "ligand's_intrinsic_charge_e": -0.71}], "angles_degrees": {"O–Zn–O": [174]}, "centre's_charge_e": {"intrinsic": 1.42, "Bader": 1.22}, "dipole_moment_D": 1.78, "highest_filled_level_eV": -7.35, "orbital_gap_eV": 6.69, "zero_point_energy_kJ_per_mol": 366.5, "entropy_at_298_K_J_per_mol_K": 418, "strongest_harmonic_infrared_bands_[cm⁻¹,km/mol]": [[1161, 296], [1173, 72], [2989, 187], [3031, 80], [3093, 90]], "atoms_Å": "Zn 0.000 0.000 0.000; C 2.891 -0.683 -0.838; C 2.321 -1.507 0.297; O 0.924 -1.439 0.401; H 2.454 -0.987 -1.793; H 2.685 0.383 -0.688; H 3.975 -0.797 -0.907; H 2.787 -1.196 1.243; H 2.586 -2.561 0.147; C -0.637 1.438 -2.656; C -1.550 1.766 -1.493; O -1.026 1.405 -0.243; H -0.476 0.356 -2.733; H -1.066 1.770 -3.605; H 0.335 1.923 -2.533; H -2.524 1.283 -1.649; H -1.734 2.847 -1.471"}}, {"species": "NH3", "name": "ammonia", "formula": "H3N", "smiles": "N", "spin": "singlet"}, {"species": "Zn(NH2)(OEt)", "name": "amido(ethoxo)zinc", "formula": "C2H7NOZn", "spin": "singlet", "starts_relaxed": {"by the learned potential": 40, "by DFT, until clearly higher": 3}, "in_PBE0-D3(BJ)": {"bonds_to_the_centre": [{"ligand": "NH2", "count": 1, "distances_Å": {"Zn–N": 1.798}, "bond_order": 0.6, "relaxed_force_constant_N_per_m": 309, "ligand's_intrinsic_charge_e": -0.64}, {"ligand": "OEt", "count": 1, "distances_Å": {"Zn–O": 1.759}, "bond_order": 0.45, "relaxed_force_constant_N_per_m": 355, "ligand's_intrinsic_charge_e": -0.73}], "angles_degrees": {"N–Zn–O": [171]}, "centre's_charge_e": {"intrinsic": 1.37, "Bader": 1.14}, "dipole_moment_D": 2.1, "highest_filled_level_eV": -7.08, "orbital_gap_eV": 6.33, "zero_point_energy_kJ_per_mol": 248.9, "entropy_at_298_K_J_per_mol_K": 369, "strongest_harmonic_infrared_bands_[cm⁻¹,km/mol]": [[467, 122], [724, 66], [1166, 115], [1177, 81], [2982, 93]], "atoms_Å": "Zn 0.000 0.000 0.000; N -1.132 -1.251 -0.622; H -1.932 -0.910 -1.137; H -0.718 -2.000 -1.159; C 1.157 2.797 -0.917; C 1.828 2.110 0.255; O 1.034 1.131 0.864; H 0.215 3.253 -0.606; H 1.794 3.580 -1.336; H 0.945 2.082 -1.720; H 2.070 2.858 1.020; H 2.785 1.681 -0.075"}}, {"species": "EtOH", "name": "ethanol", "formula": "C2H6O", "smiles": "CCO", "spin": "singlet"}], "run_times": ["search over shapes, conformers and spins, with the learned potential OrbMol-v2, 4 runs (4 to 17 atoms): 11 to 85 s each on 4 vCPUs (AMD EPYC).", "PBE0-D3(BJ) relaxations and vibrations, in the DFT code (17 atoms): 247 s on 8 vCPUs (AMD EPYC).", "single points in four functionals, with PBE0's charges and bond orders, in the DFT code, 2 runs (17 to 21 atoms): 104 to 147 s each on 8 vCPUs (AMD EPYC).", "PBE0-D3(BJ) relaxations and vibrations, in the DFT code, 3 runs (4 to 12 atoms): 7 to 199 s each on 4 vCPUs (AMD EPYC).", "single points in four functionals, with PBE0's charges and bond orders, in the DFT code, 3 runs (4 to 12 atoms): 15 to 82 s each on 4 vCPUs (AMD EPYC).", "CCSD(T) in a triple-zeta basis, and MP2 in a quadruple-zeta one, in the DFT code, 2 runs (12 to 17 atoms): 69 to 390 s each on 16 vCPUs (AMD EPYC).", "CCSD(T) in a triple-zeta basis, and MP2 in a quadruple-zeta one, in the DFT code (4 atoms): 3 s on 4 vCPUs (AMD EPYC).", "CCSD(T) in a triple-zeta basis, and MP2 in a quadruple-zeta one, in the DFT code (9 atoms): 7 s on 8 vCPUs (AMD EPYC).", "search for the saddle point, with the learned potential OrbMol-v2 (21 atoms): 527 s on 4 vCPUs (AMD EPYC).", "PBE0-D3(BJ) saddle search and vibrations, in the DFT code (21 atoms): 177 s on 8 vCPUs (Intel Xeon).", "CCSD(T) in a triple-zeta basis, and MP2 in a quadruple-zeta one, in the DFT code (21 atoms): 490 s on 32 vCPUs (AMD EPYC)."]}